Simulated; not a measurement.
{"formula": "Co3Ni7", "space_group": "Amm2", "property": "electric field gradients and quadrupole couplings", "method": {"name": "r²SCAN", "program": "our DFT code", "known_error": "In our tests on 74 crystals, none a known magnet or with a U, 83 quadrupole couplings lay typically 10% from the measured ones, but small ones can be far off, and in four salts with nearly degenerate d orbitals Fe's Mössbauer splittings were mostly 1.6 to 3 times too large."}, "notes": ["The gradients are for atoms at rest. Vzz is the tensor's principal value of largest size. A coupling is the size of eQVzz/h, for the isotope's tabulated quadrupole moment Q (Stone, IAEA, INDC(NDS)-0833, 2021). A site's number counts its element's sites in the structure's order.", "The gradients are those of the magnetic state, whose order, uneven filling of the orbitals or slight distortion can give a site a gradient or an asymmetry that the structure's symmetry forbids. Where it makes a site's atoms differ, the largest is given. An NQR line leaves out the hyperfine field of that order, which would split it.", "The remaining notes are on the crystal's structure and ground state.", "r²SCAN puts the magnetic metals Cr, Fe and Co too low in energy beside many of their compounds, so one that has been made can seem unstable, most of all where that element is among its competing phases.", "r²SCAN can give a metal moments that are too large, or that the real one lacks, and can choose the wrong order."], "caution": "Some of these results are doubtful; see the notes after them.", "values": {"sites": {"Co1": {"Vzz_1e21_V_per_m2": 0.98, "asymmetry": 0.06, "Vzz_axis": "along c", "isotope": "59Co", "quadrupole_coupling_size_MHz": 9.93, "highest_NQR_line_MHz": 2.13}, "Co2": {"Vzz_1e21_V_per_m2": 2.56, "asymmetry": 0.87, "Vzz_axis": "along c", "isotope": "59Co", "quadrupole_coupling_size_MHz": 26.0, "highest_NQR_line_MHz": 5.13}, "Co3": {"Vzz_1e21_V_per_m2": 2.82, "asymmetry": 0.8, "Vzz_axis": "along c", "isotope": "59Co", "quadrupole_coupling_size_MHz": 28.6, "highest_NQR_line_MHz": 5.72}, "Ni1": {"Vzz_1e21_V_per_m2": 1.32, "asymmetry": 0.37, "isotope": "61Ni", "quadrupole_coupling_size_MHz": 5.19, "highest_NQR_line_MHz": 2.65}, "Ni2": {"Vzz_1e21_V_per_m2": 1.06, "asymmetry": 0.77, "isotope": "61Ni", "quadrupole_coupling_size_MHz": 4.15, "highest_NQR_line_MHz": 2.27}, "Ni3": {"Vzz_1e21_V_per_m2": 0.45, "asymmetry": 0.04, "isotope": "61Ni", "quadrupole_coupling_size_MHz": 1.77, "highest_NQR_line_MHz": 0.887}, "Ni4": {"Vzz_1e21_V_per_m2": 1.13, "asymmetry": 0.77, "isotope": "61Ni", "quadrupole_coupling_size_MHz": 4.41, "highest_NQR_line_MHz": 2.41}, "Ni5": {"Vzz_1e21_V_per_m2": 0.12, "asymmetry": 0.98, "isotope": "61Ni", "quadrupole_coupling_size_MHz": 0.479, "highest_NQR_line_MHz": 0.275}, "Ni6": {"Vzz_1e21_V_per_m2": 0.84, "asymmetry": 0.41, "isotope": "61Ni", "quadrupole_coupling_size_MHz": 3.29, "highest_NQR_line_MHz": 1.69}, "Ni7": {"Vzz_1e21_V_per_m2": -1.37, "asymmetry": 0.67, "isotope": "61Ni", "quadrupole_coupling_size_MHz": 5.35, "highest_NQR_line_MHz": 2.87}}}, "structure": {"cell": {"a": 3.519, "b": 3.522, "c": 17.101}, "sites": [["Co", "2a", 0, 0, 0], ["Co", "2a", 0, 0, 0.4012], ["Co", "2b", 0.5, 0, 0.0978], ["Ni", "2a", 0, 0, 0.1988], ["Ni", "2a", 0, 0, 0.5999], ["Ni", "2a", 0, 0, 0.7998], ["Ni", "2b", 0.5, 0, 0.3012], ["Ni", "2b", 0.5, 0, 0.4995], ["Ni", "2b", 0.5, 0, 0.6989], ["Ni", "2b", 0.5, 0, 0.8996]], "relaxed_in": "r²SCAN", "starting_structure": "a calculated one from the Alexandria database"}, "ground_state": {"method": "r²SCAN", "program": "our DFT code", "energy_above_hull_meV_per_atom": 11, "magnetic_order": "ferromagnetic"}, "notes_on_the_results": {"notes": ["By Löwdin's projections, Co1's d orbitals hold 7.73 electrons, and dxy + dx²−y² − (dxz + dyz)/2 − dz² is +0.04, with z along the axis of Vzz; Co2's d orbitals hold 7.71 electrons, and dxy + dx²−y² − (dxz + dyz)/2 − dz² is +0.09, with z along the axis of Vzz; Co3's d orbitals hold 7.71 electrons, and dxy + dx²−y² − (dxz + dyz)/2 − dz² is +0.10, with z along the axis of Vzz. These counts move charge from anions to cations, so they compare only between sites with like neighbours, and to about 0.03 electron. A positive imbalance makes Vzz more positive, but uneven p orbitals, which aren't counted, often outweigh it.", "The gradient at Ni1, Ni2, Ni3, Ni4, Ni5, Ni6 and Ni7 is less sure than the known error says. In our repeats of gradients over 0.3 × 10²¹ V/m² that passed our other checks, our DFT code's and VASP's sizes differed by over a quarter at 17 of 48 sites of Ni and 12 of 44 of Ir, against 4% of all others.", "At Ni1, Ni2, Ni3, Ni4, Ni5, Ni6 and Ni7, a coarser mesh of k-points may change the gradient by up to a quarter, or by 0.04 × 10²¹ V/m² where it is small.", "Where the asymmetry is near 1, Vzz's sign and axis say little."]}, "run_times": {"this_property": ["Our DFT code, r²SCAN single point with electric field gradients, 2 runs (10 atoms, spin-polarised): 2.5 min (1,800 k-points) and 6.4 min (3,750 k-points) on 16 vCPUs (AMD EPYC).", "Our DFT code, r²SCAN single point (10 atoms, 800 k-points, spin-polarised): 95 s on 16 vCPUs (AMD EPYC).", "Together these used 2.8 vCPU-hours."]}}